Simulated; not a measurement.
{"formula": "C16H14CuO6", "space_group": "P2_1/c", "property": "band gap", "method": {"name": "HSE06, without phonons or spin–orbit coupling", "program": "dft", "known_error": "In our tests on nine magnetic oxides of copper, HSE06's gap was always wider than the measured one, by 1.4 eV on average."}, "notes": ["The least direct gap is taken within one spin.", "Excitations within a partly filled d shell can absorb light far below this gap.", "Coordinates of k are in the reciprocal axes of the conventional cell.", "The remaining notes are on the crystal's structure and ground state.", "r²SCAN binds monovalent Cu in oxides too weakly against divalent Cu and the metal, by about 0.1 eV for each Cu atom in our test against measurement. So it makes Cu₂O unstable against CuO and Cu, though the real one is stable.", "r²SCAN+rVV10 can choose the wrong magnetic order, or give one to a crystal that really has none."], "caution": "The crystal's structure or ground state is in some doubt; see the notes after the results.", "values": {"band_gap_eV": 3.52, "gap_type": "indirect, but nearly direct", "valence_top_at": "zone-boundary point k = (0.5, 0.5, 0)", "conduction_bottom_at": "Γ", "least_direct_gap_eV": 3.53, "least_direct_gap_at": "zone-boundary point k = (0.5, 0.5, 0)", "sizes_of_the_largest_moments_within_atomic_spheres_μB": {"Cu": 0.78}}, "structure": {"cell": {"a": 15.272, "b": 4.831, "c": 9.306, "beta": 101.71}, "sites": [["Cu", "2a", 0, 0, 0], ["H", "4e", 0.0761, 0.0754, 0.6262], ["H", "4e", 0.1283, 0.2615, 0.3386], ["H", "4e", 0.2194, 0.7479, 0.5976], ["H", "4e", 0.2751, 0.1242, 0.9322], ["H", "4e", 0.3804, 0.6721, 0.1196], ["H", "4e", 0.4375, 0.2046, 0.9554], ["H", "4e", 0.4906, 0.5593, 0.799], ["C", "4e", 0.0916, 0.6515, 0.7732], ["C", "4e", 0.1385, 0.119, 0.2527], ["C", "4e", 0.237, 0.0692, 0.2642], ["C", "4e", 0.267, 0.63, 0.6767], ["C", "4e", 0.2987, 0.2212, 0.3645], ["C", "4e", 0.358, 0.6739, 0.689], ["C", "4e", 0.3899, 0.1753, 0.3773], ["C", "4e", 0.4196, 0.5224, 0.7895], ["O", "4e", 0.0375, 0.7472, 0.1598], ["O", "4e", 0.0983, 0.2369, 0.1109], ["O", "4e", 0.1085, 0.7313, 0.393]], "relaxed_in": "r²SCAN+rVV10", "starting_structure": "a measured one from the Crystallography Open Database"}, "ground_state": {"method": "r²SCAN+rVV10", "program": "dft", "energy_above_hull_meV_per_atom": 205, "band_gap_eV": 1.44, "magnetic_order": "ferromagnetic", "kind_of_order_is_decided_in_this_method": false}, "notes_on_the_results": {"notes": ["Both edges belong to the minority spin.", "The remaining notes are on the crystal's structure and ground state.", "The magnetic order is undecided, since the lowest states are too close to rank with confidence."]}, "run_times": {"this_property": ["HSE06 single point with band energies (74 atoms, 18 k-points, bands at 6 k-points, spin-polarised): 74 s on 32 vCPUs (AMD EPYC)."]}}